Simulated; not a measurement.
{"formula": "BaAg(SO4)2", "space_group": "C2/m", "property": "band gap and magnetic moments under pressure", "method": {"name": "r²SCAN, from cells of slightly less and more volume with the shape and atoms relaxed, at 0 K", "program": "dft", "known_error": "In our tests of r²SCAN on nine mostly stiff crystals without moments, the gap's dE/d ln V was on average 1.0 eV from the measured one and its dE/dP 7 meV per GPa, though a soft crystal's error per GPa can be many times that, and those tests say nothing of a magnet's slopes."}, "notes": ["The remaining notes are on the crystal's structure and ground state.", "r²SCAN can choose the wrong magnetic order, or give one to a crystal that really has none."], "caution": "Some of these results are doubtful; see the notes after them.", "structure": {"cell": {"a": 8.626, "b": 5.254, "c": 8.009, "beta": 92.51}, "sites": [["Ag", "2a", 0, 0, 0], ["Ba", "2c", 0, 0, 0.5], ["S", "4i", 0.3878, 0, 0.7776], ["O", "4i", 0.276, 0, 0.9053], ["O", "4i", 0.321, 0, 0.6029], ["O", "8j", 0.0087, 0.2694, 0.2082]], "relaxed_in": "r²SCAN", "starting_structure": "a calculated one, made by putting other elements into a structure from the Materials Project or the Crystallography Open Database and relaxing it with the learned potential PET-OMat"}, "values": {"gap_slope_with_pressure_meV_per_GPa": -9.1, "gap_slope_with_log_volume_eV": 0.31, "least_direct_gap_slope_with_log_volume_eV": -0.07, "log_moment_slope_with_log_volume": 0.28, "hydrostatic_bulk_modulus_GPa": 34.3}, "ground_state": {"method": "r²SCAN", "program": "dft", "energy_above_hull_meV_per_atom": 43, "band_gap_eV": 0.87, "magnetic_order": "antiferromagnetic"}, "notes_on_the_results": {"notes": ["With 2% less and more volume (steps of 0.02 in ln V), and the shape and atoms relaxed, in the same magnetic order, the pressure changes by +0.70 and −0.67 GPa, which is a bulk modulus of 34.3 GPa. Each 1% of volume changes a by 0.81%, b by 0.08% and c by 0.15%, and the angles too.", "The r²SCAN gap changes by −9 meV when squeezed and by +3 meV when stretched, so dE/d ln V is 0.31 eV and dE/dP is −9.1 meV per GPa. The two sides differ, so that slope is rough.", "The least direct gap changes by −1 meV when squeezed and by −4 meV when stretched, so its dE/d ln V is −0.07 eV and its dE/dP is 2.1 meV per GPa. The two sides differ, so that slope is rough.", "The integral of the spin density's size, which is 0.08 μB per atom, changes by −0.54% when squeezed and by +0.57% when stretched, so d ln m/d ln V is 0.28.", "A slope of under 1 eV in the volume is within the method's error, so even its sign is unsure.", "The remaining notes are on the crystal's structure and ground state.", "Without a U, the gap in r²SCAN of a compound with moments on an open d shell can be several times too narrow."]}, "run_times": {"this_property": ["r²SCAN relaxation in a fixed cell, 11 runs (24 atoms, 112 k-points, spin-polarised): from 44 s (3 steps) to 82 s (6 steps) on 16 vCPUs (AMD EPYC), summing to 10 min.", "r²SCAN single point with band energies, 3 runs (24 atoms, 112 k-points, bands at 78 k-points, spin-polarised): 29 to 38 s each on 16 vCPUs (AMD EPYC), summing to 1.7 min.", "Together these used 3.2 vCPU-hours."]}}